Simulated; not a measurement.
{"formula": "La(OH)3", "space_group": "P6_3/m", "property": "spin–orbit splittings at the band edges", "method": {"name": "r²SCAN with spin–orbit coupling", "program": "dft", "known_error": "In our tests on 11 semiconductors with no atom heavier than tellurium, r²SCAN's split-off energies were typically 5% under the measured ones (in Carrier and Wei, arXiv:cond-mat/0403409), while its gaps are usually too narrow, and its spin splittings have had only one test against measurement (Sakano et al., arXiv:1205.3005)."}, "notes": ["The bands, and so the gap, were made self-consistent with spin–orbit coupling, with no atom moved.", "The crystal has an inversion, which with time reversal keeps every level twofold, so no band's spins are split.", "The remaining notes are on the crystal's structure and ground state.", "The gap in r²SCAN is typically 20 to 30% too narrow, by our tests."], "structure": {"cell": {"a": 6.552, "c": 3.841}, "sites": [["La", "2c", "1/3", "2/3", 0.25], ["O", "6h", 0.3913, 0.082, 0.25], ["H", "6h", 0.2762, 0.1324, 0.25]], "relaxed_in": "r²SCAN", "starting_structure": "a calculated one from the Materials Project"}, "values": {"r²SCAN_gap_without_the_coupling_eV": 4.28, "r²SCAN_gap_with_the_coupling_eV": 4.28, "valence_top_at": "Γ", "conduction_bottom_at": "Γ", "valence_spin_splitting_meV": 0, "valence_spin_splitting_coefficient_α_eV_Å": 0, "conduction_spin_splitting_meV": 0, "conduction_spin_splitting_coefficient_α_eV_Å": 0}, "ground_state": {"method": "r²SCAN", "program": "dft", "energy_above_hull_meV_per_atom": 0, "magnetic_order": "none"}, "notes_on_the_results": {"notes": ["Without the coupling, neither edge is a threefold level that lies clear of the other bands, so no split-off energy is given."]}, "run_times": {"this_property": ["r²SCAN+SOC single point with band energies (14 atoms, 96 k-points, with a search for the band edges over many further k-points): 6 s on 16 vCPUs (AMD EPYC)."]}}